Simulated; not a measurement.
{"formula": "Sc2Ir3Si", "space_group": "R-3m", "property": "orbital make-up of the electronic states", "method": {"name": "r²SCAN, with Löwdin's projections of the states", "program": "our DFT code", "known_error": "In our tests on 61 crystals, our DFT code and VASP agreed within 0.05 eV on a centre and 1 point on a share nine times in ten, but another choice of orbitals often changes a share by 10 to 60% of itself, and typically moves a centre by 0.1 eV, or by 0.3 for an early metal's d and 0.7 for a metal's p."}, "notes": ["Our DFT code projects the states on free atoms' orbitals, made orthogonal by Löwdin's method, and our own script averages over energy, so counts and shares are approximate.", "A shell's centre is the mean energy of the middle 80% of its filled states, over all its element's atoms, and its marks are the means around their 10% and 90% points. Its count includes its share of the bonds, so a formally empty shell has one too.", "Energies are from the Fermi level, and states are counted down to −12 eV, or −17 for Sc 3d and Si 3p. A shell may have gaps between its marks, so its centre is a mean and needn't be a level. Weight in a distant band can pull a mark far out, and the centre too.", "Densities of states are of both spins, and are converged to about 5%, except beside narrow peaks and in dips. Those at the Fermi level are averaged over about 0.1 eV, so beside a steep edge they take in its tail.", "The rest of the states lies in shells that aren't named, such as most elements' outer s, or in no orbital, as between the atoms. Most metals' empty p shells aren't projected on, so their neighbours' counts and shares take in part of that weight.", "The d shell of Sc is wide enough to take in part of the neighbours' states, so its weight in the filled states and at the Fermi level can be too high.", "These states are calculated without spin–orbit coupling, which would split Ir 5d."], "caution": "The crystal's structure or ground state is in some doubt; see the notes after the results.", "structure": {"cell": {"a": 5.395, "c": 11.361}, "sites": [["Sc", "6c", 0, 0, 0.3732], ["Ir", "9d", 0.5, 0, 0.5], ["Si", "3a", 0, 0, 0]], "relaxed_in": "r²SCAN", "starting_structure": "a calculated one from the Alexandria database"}, "values": {"filled_shells": {"Sc 3d": {"electrons_per_atom": 1.8, "centre_eV": -2.58, "lower_mark_eV": -5.5, "upper_mark_eV": -0.4}, "Ir 5d": {"electrons_per_atom": 8.1, "centre_eV": -3.23, "lower_mark_eV": -5.6, "upper_mark_eV": -1.0}, "Si 3p": {"electrons_per_atom": 2.8, "centre_eV": -4.83, "lower_mark_eV": -7.1, "upper_mark_eV": -1.6}}, "states_at_the_fermi_level_per_eV_per_atom": 0.55, "mean_states_per_eV_per_atom_in_ranges_from_the_fermi_level": {"−1.5 to 0 eV": 0.75, "−0.3 to 0 eV": 0.49, "0 to 0.3 eV": 0.52, "0 to 1.5 eV": 0.62}, "shares_at_the_fermi_level_percent": {"Ir 5d": 43, "Sc 3d": 29, "Si 3p": 9, "the rest": 19}, "states_at_the_fermi_level_per_eV_per_atom_of_its_element": {"Sc 3d": 0.49, "Ir 5d": 0.47, "Si 3p": 0.29}}, "ground_state": {"method": "r²SCAN", "program": "our DFT code", "energy_above_hull_meV_per_atom": 29, "magnetic_order": "none"}, "notes_on_the_results": {"notes": ["Within 1.5 eV of the Fermi level the density of states, per eV and atom and averaged over about 0.1 eV, is highest (1.03) at +1.25 eV. Within 1.5 eV of the Fermi level it is lowest (0.40) at +0.50 eV.", "The remaining notes are on the crystal's structure and ground state.", "Another structure of this formula, one built by analogy with a form of Sc₂Co₃Si, in space group P6_3/mmc, lies 11 meV per atom below the crystal."]}, "run_times": {"this_property": ["Our DFT code, r²SCAN single point with density of states (6 atoms, 8×8×8 k-mesh, 15×15×15 k-mesh for the density of states): 40 s on 4 vCPUs (Intel Xeon)."]}}